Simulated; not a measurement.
{"formula": "TiFe4Zn", "space_group": "F-43m", "property": "magnetic ground state among collinear orders", "method": {"name": "r²SCAN", "program": "dft", "known_error": "On metals of V to Ni other than oxides and halides in our tests, it told rightly whether a magnet has a net moment or is an antiferromagnet in 82 of 96, made strong magnets' net moments 14% too large on average, and gave moments to 13 of 22 that have no magnetic order. Its competing phases and elements may have used any of our builds. Put on one zero, their energies agreed within 0.13 meV per atom in nine of ten, but about one magnetic run in fifty ended in another state."}, "notes": ["The moments are spins alone, and a site's is that within a sphere whose radius is about 0.4 of its atom's shortest bond.", "Moments that are too large can reverse the polarisation's sign, as they do in iron.", "r²SCAN puts the magnetic metals Cr, Fe and Co too low in energy beside many of their compounds, so one that has been made can seem unstable, most of all where that element is among its competing phases.", "In our tests r²SCAN made most magnetic metals' net moments too large, a few by over half. A weak moment can be several times too large, and even a large one may not be real."], "caution": "Some of these results are doubtful; see the notes after them.", "values": {"magnetic_order": "ferrimagnetic", "kind_of_order_is_decided_in_this_method": true, "net_moment_μB_per_formula_unit": 7.62, "magnetisation_T": 1.15, "site_moments_μB": {"Ti": -1.23, "Fe": 2.44, "Zn": -0.11}, "spin_polarisation_at_fermi_level_percent": -69, "list_of_orders": [{"order": "the ground state's order (spins opposed in none of the Fe–Fe pairs at 2.39 Å and all of the Fe–Ti pairs at 2.80 Å)", "energy_meV_per_magnetic_atom": 0}, {"order": "spins opposed in 1/4 of the Fe–Fe pairs at 2.39 Å and 3/4 of the Fe–Ti pairs at 2.80 Å (0.5 μB on Ti)", "energy_meV_per_magnetic_atom": 91}, {"order": "spins opposed in 1/3 of the Fe–Fe pairs at 2.39 Å (no moment on Ti)", "energy_meV_per_magnetic_atom": 121}]}, "structure": {"cell": {"a": 6.765}, "sites": [["Ti", "4a", 0, 0, 0], ["Fe", "16e", 0.625, 0.625, 0.625], ["Zn", "4c", 0.25, 0.25, 0.25]], "relaxed_in": "r²SCAN", "starting_structure": "a calculated one from the Alexandria database"}, "ground_state": {"method": "r²SCAN", "program": "dft", "energy_above_hull_meV_per_atom": 85}, "notes_on_the_results": {"notes": ["By their coarse meshes of k-points, the list's energies can be several meV off.", "The polarisation is averaged over about 0.1 eV, and is negative since it favours the minority spin.", "Spins are parallel out to 2.39 Å, and opposed in all of the Fe–Ti pairs at 2.80 Å.", "This is the lowest state found from 17 collinear starts. The list's distances and energies, per Ti or Fe atom, are from rougher runs with fewer k-points, on the structure relaxed from parallel spins. Some spins of a parallel start turned over by themselves, so there is no relaxed parallel state to compare with. The list leaves out further states, from +123 up."]}}